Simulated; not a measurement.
{"formula": "HfMnPt2", "space_group": "P4/mmm", "property": "electric field gradients and quadrupole couplings", "method": {"name": "r²SCAN", "program": "dft", "known_error": "These runs use the DFT code's usual PAW data, as the ground state did."}, "notes": ["The gradients are for atoms at rest. Vzz is the tensor's principal value of largest size. A coupling is the size of eQVzz/h, for the isotope's tabulated quadrupole moment Q (Stone, IAEA, INDC(NDS)-0833, 2021).", "Spin–orbit coupling is left out, which can move the gradients at and beside Hf and Pt. In our tests it moved some heavy elements' by next to nothing, and Bi's in Bi₂Se₃ by over half.", "We haven't compared a gradient at Pt with measurement, so the known error doesn't cover it.", "The gradients are those of the magnetic state, whose order, uneven filling of the orbitals or slight distortion can give a site a gradient or an asymmetry that the structure's symmetry forbids. Where it makes a site's atoms differ, the largest is given. An NQR line leaves out the hyperfine field of that order, which would split it.", "The remaining notes are on the crystal's structure and ground state.", "r²SCAN can give a metal moments that are too large, or that the real one lacks, and can choose the wrong order."], "caution": "Some of these results are doubtful; see the notes after them.", "structure": {"cell": {"a": 4.09, "c": 3.853}, "sites": [["Hf", "1a", 0, 0, 0], ["Mn", "1c", 0.5, 0.5, 0], ["Pt", "2e", 0, 0.5, 0.5]], "relaxed_in": "r²SCAN", "starting_structure": "a calculated one from the Alexandria database"}, "values": {"sites": {"Hf": {"Vzz_1e21_V_per_m2": -6.48, "asymmetry": 0.0, "isotope": "177Hf", "quadrupole_coupling_size_MHz": 528, "highest_NQR_line_MHz": 113}, "Mn": {"Vzz_1e21_V_per_m2": -0.05, "asymmetry": 0.0, "isotope": "55Mn", "quadrupole_coupling_size_MHz": 0.373, "highest_NQR_line_MHz": 0.112}, "Pt": {"Vzz_1e21_V_per_m2": -9.15, "asymmetry": 0.47, "Vzz_axis": "along c"}}}, "ground_state": {"method": "r²SCAN", "program": "dft", "energy_above_hull_meV_per_atom": 93, "magnetic_order": "antiferromagnetic"}, "notes_on_the_results": {"notes": ["By Löwdin's projections in the DFT code, Pt's d orbitals hold 8.95 electrons, and dxy + dx²−y² − (dxz + dyz)/2 − dz² is −0.03, with z along the axis of Vzz. These counts move charge from anions to cations, so they compare only between sites with like neighbours, and to about 0.03 electron. A positive imbalance makes Vzz more positive, but uneven p orbitals, which aren't counted, often outweigh it.", "The gradient at Pt is what is left of large parts that cancel.", "At Hf and Mn, a coarser mesh of k-points may change the gradient by up to a quarter, or by 0.04 × 10²¹ V/m² where it is small.", "The remaining notes are on the crystal's structure and ground state.", "Against the structure on which the magnetic orders were first compared, the lowest one's relaxation strains the crystal by up to 1.8%."]}, "run_times": {"this_property": ["r²SCAN single point with electric field gradients (8 atoms, 3,072 k-points, spin-polarised): 2.0 min on 16 vCPUs (Intel Xeon).", "r²SCAN single point with electric field gradients on a coarser k-mesh as a check (8 atoms, 1,440 k-points, spin-polarised): 2.0 min on 4 vCPUs (Intel Xeon).", "r²SCAN single point (8 atoms, 648 k-points, spin-polarised): 48 s on 4 vCPUs (AMD EPYC).", "Together these used 44 vCPU-minutes."]}}